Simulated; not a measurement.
{"formula": "V2O4(SO4)", "space_group": "Pnma", "property": "Bader charges", "method": {"name": "r²SCAN+rVV10, with Bader's analysis of the density", "program": "our DFT code", "known_error": "In our tests on over 100 crystals, our DFT code's and VASP's mean charges of an element differed by 0.01 e in the median, and by about 0.3 e at most, in perchlorates, where our DFT code's match a calculation with all the electrons."}, "notes": ["Sites are numbered by element in the order of the structure's list, and are given only where an element's atoms differ by 0.05 e or more.", "A Bader charge is not an oxidation state: in a salt it's usually smaller, and in an alloy it also counts how the atoms share the space.", "Our own script averages the atoms' charges, and gives any maximum of the density on a bond between two like atoms of a non-metal or metalloid to those atoms.", "The remaining notes are on the crystal's structure and ground state.", "The gap in r²SCAN+rVV10 is typically 20 to 30% too narrow, by our tests."], "caution": "The crystal's structure or ground state is in some doubt; see the notes after the results.", "values": {"mean_charges_e": {"V": 2.32, "S": 4.01, "O": -1.08}, "charges_of_unlike_sites_e": {"O1": -1.36, "O2": -1.31, "O3": -0.95, "O4": -1.24, "O5": -0.8}, "mean_basin_volumes_Å3": {"V": 7.2, "S": 3.6, "O": 15.8}}, "structure": {"cell": {"a": 5.312, "b": 12.616, "c": 8.699}, "sites": [["V", "8d", 0.1661, 0.0442, 0.1196], ["S", "4c", 0.454, 0.25, 0.003], ["O", "4c", 0.0921, 0.25, 0.3549], ["O", "4c", 0.5824, 0.25, 0.8599], ["O", "8d", 0.0687, 0.5358, 0.7322], ["O", "8d", 0.2371, 0.6564, 0.5023], ["O", "8d", 0.1753, 0.5634, 0.0186]], "relaxed_in": "r²SCAN+rVV10", "starting_structure": "a calculated one from the Alexandria database"}, "ground_state": {"method": "r²SCAN+rVV10", "program": "our DFT code", "energy_above_hull_meV_per_atom": 84, "magnetic_order": "none"}, "notes_on_the_results": {"notes": ["The remaining notes are on the crystal's structure and ground state.", "The crystal's relaxation moved far from the starting structure.", "The crystal's strongest bonds, judged by their lengths, formed chains before its relaxation, and now form a three-dimensional network."]}, "run_times": {"this_property": ["Our DFT code, r²SCAN+rVV10 single point with Bader charges (44 atoms, 60 k-points): 31 s on 16 vCPUs (AMD EPYC)."]}}